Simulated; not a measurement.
{"formula": "K3TaF8", "space_group": "P6_3mc", "property": "electric field gradients and quadrupole couplings", "method": {"name": "r²SCAN", "program": "dft", "known_error": "In our tests on 74 crystals, 83 quadrupole couplings of various elements lay typically 10% from the measured ones, and within 25% four times in five, though small ones can be far off."}, "notes": ["The gradients are for atoms at rest. Vzz is the tensor's principal value of largest size. A coupling is the size of eQVzz/h, for the isotope's tabulated quadrupole moment Q (Stone, IAEA, INDC(NDS)-0833, 2021). A site's number counts its element's sites in the structure's order.", "Spin–orbit coupling is left out, which can move the gradients at and beside Ta. In our tests it moved some heavy elements' by next to nothing, and Bi's in Bi₂Se₃ by over half.", "The remaining notes are on the crystal's structure and ground state.", "The gap of a halide in r²SCAN is typically 25 to 35% too narrow, by our tests."], "values": {"sites": {"K": {"Vzz_1e21_V_per_m2": -1.53, "asymmetry": 0.05, "Vzz_axis": "at right angles to c", "isotope": "39K", "quadrupole_coupling_size_MHz": 2.24, "highest_NQR_line_MHz": 1.12}, "Ta": {"Vzz_1e21_V_per_m2": -11.8, "asymmetry": 0.0, "isotope": "181Ta", "quadrupole_coupling_size_MHz": 903, "highest_NQR_line_MHz": 193}, "F1": {"Vzz_1e21_V_per_m2": -1.38, "asymmetry": 0.0}, "F2": {"Vzz_1e21_V_per_m2": 8.83, "asymmetry": 0.0}, "F3": {"Vzz_1e21_V_per_m2": 7.58, "asymmetry": 0.59}, "F4": {"Vzz_1e21_V_per_m2": 7.67, "asymmetry": 0.14}}}, "structure": {"cell": {"a": 8.227, "c": 6.242}, "sites": [["K", "6c", 0.1542, 0.8458, 0], ["Ta", "2b", "1/3", "2/3", 0.4953], ["F", "2a", 0, 0, 0.258], ["F", "2b", "1/3", "2/3", 0.8099], ["F", "6c", 0.2008, 0.7992, 0.5733], ["F", "6c", 0.438, 0.562, 0.2889]], "relaxed_in": "r²SCAN", "starting_structure": "a measured one from the Crystallography Open Database"}, "ground_state": {"method": "r²SCAN", "program": "dft", "energy_above_hull_meV_per_atom": 0, "magnetic_order": "none"}, "notes_on_the_results": {"notes": ["Among the atoms of K, Vzz lies along 6 different directions."]}, "run_times": {"this_property": ["r²SCAN single point with electric field gradients (24 atoms, 150 k-points): 24 s on 4 vCPUs (AMD EPYC)."]}}